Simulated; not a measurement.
{"formula": "CaWO4", "space_group": "I4_1/a", "property": "vacancy", "of": {"defect": "O vacancy", "charge": 0}, "method": {"name": "r²SCAN supercell, relaxed in a fixed cell", "program": "dft", "known_error": "In 25 pure metals the vacancy's energy was 0.3 eV from the measured one on average and up to 1.1 eV off, and O's in twelve oxides 0.8 eV and up to 1.9; no alloy or metallic compound was checked, and of magnetic compounds only two oxides, whose O vacancies were 0.3 and 0.9 eV too high."}, "notes": ["It is in a supercell of 60 atoms that repeats every 10.0 Å.", "In the compound the chemical potential of O is at most its element's, and wherever it is lower, the vacancy costs less by as much.", "Only the neutral defect was calculated, though in a crystal with a gap a charged one may cost less.", "The values leave out spin–orbit coupling.", "The remaining notes are on the crystal's structure and ground state.", "In a wide-gap oxide of Ti, V, Nb, Ta, Mo or W, the gap in r²SCAN is typically 0 to 15% below the measured edge of absorption, by our tests."], "structure": {"origin_choice": 2, "cell": {"a": 5.243, "c": 11.341}, "sites": [["Ca", "4a", 0, 0.25, 0.125], ["W", "4b", 0, 0.25, 0.625], ["O", "16f", 0.1535, 0.0087, 0.711]], "relaxed_in": "r²SCAN", "starting_structure": "a calculated one from the Materials Project"}, "values": {"formation_energy_with_its_atom_put_in_its_element_eV": 5.76, "the_same_with_no_atom_moved_eV": 5.93, "element_as": "O₂ molecules", "change_of_net_moment_muB": 0.0}, "ground_state": {"method": "r²SCAN", "program": "dft", "energy_above_hull_meV_per_atom": 0, "magnetic_order": "none"}, "notes_on_the_results": {"notes": ["A magnetic order or a slight distortion makes its O atoms unlike, and this is the cheapest that was calculated.", "Relaxing moves the nearest atom, W, by 0.02 Å outwards.", "The crystal's gap in r²SCAN is 4.60 eV, and the vacancy leaves 2.0 electrons in it, about 2.8 eV above the valence band.", "A learned potential (PET-OMat) gave DFT its first guesses, and found no other low minimum by pushing the atoms around this vacancy. Also relaxed: another O, at the same energy (its largest move is O's 0.19 Å and its highest filled level lies about 2.8 eV above the valence band).", "The remaining notes are on the crystal's structure and ground state.", "The crystal's relaxation began in space group C2/c with 12 atoms in the primitive cell, and ended within 0.03 Å of the higher symmetry of space group I4_1/a.", "An estimate puts this formula's other structure higher. It rests on a stored DFT result in the DFT code's r²SCAN+rVV10, shifted by a fit to the scale of the DFT code's r²SCAN. Only the shift depends on a structure that a learned potential relaxed."]}, "run_times": {"this_property": ["The learned potential PET-OMat, relaxations of a supercell with a vacancy (59 atoms, 2 defect positions): 1.8 min on 16 vCPUs (AMD EPYC).", "r²SCAN relaxation in a fixed cell, 4 runs (2×2×2 k-mesh): from 17 s (60 atoms, 4 steps) to 37 s (59 atoms, 10 steps) on 16 vCPUs (AMD EPYC), summing to 1.9 min.", "r²SCAN single point, 10 runs (59 atoms): from 15 s (2×2×2 k-mesh) to 34 s (24 k-points) on 16 vCPUs (AMD EPYC), summing to 4.4 min.", "r²SCAN single point, 2 runs (12 atoms): 4 s (40 k-points) and 11 s (120 k-points) on 4 vCPUs (AMD EPYC).", "Together these used 2.2 vCPU-hours.", "Its runs, timed or not, include those on the perfect crystal, but not any shared ones behind its element's energy."]}}